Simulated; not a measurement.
{"formula": "ScZr3Pd12", "space_group": "P4/mmm", "property": "relaxed structure and formation energy", "method": {"name": "r²SCAN", "program": "dft", "known_error": "On alloys and other crystals with few anions or none in our tests, it missed measured formation enthalpies by 0.05 eV per atom and volumes by 1.5% on average. Its competing phases and elements may have used any of our builds. Put on one zero, their energies agreed within 0.13 meV per atom in nine of ten, but about one magnetic run in fifty ended in another state."}, "notes": ["A learned potential took the relaxation's first steps, and DFT finished it. No distortion of lower symmetry was looked for, except any that an order of spins or orbitals brings, so the crystal may be unstable against one.", "The hull is built from a list of measured and predicted phases of these elements, in the same method. Most of those were relaxed by a learned potential and then loosely by DFT, which in a few left the potential's cell as it was.", "In our tests the cohesive energies of 22 transition metals missed by 0.4 eV per atom on average, and a compound carries its elements' errors in proportion.", "The states at the Fermi level are averaged over about 0.1 eV.", "A label such as Zr1 counts that element's sites, in the structure's order.", "The formation energy is relative to hcp Sc (ferromagnetic in r²SCAN, unlike the real metal; the moments lower that metal by about 40 meV per Sc atom), ω-Zr (lower in r²SCAN than its usual form) and fcc Pd (ferromagnetic in r²SCAN, unlike the real metal; the moments lower that metal by about 10 meV per Pd atom).", "Our list of phases has no other structure of this formula, so none was compared."], "values": {"formation_energy_eV_per_atom": -0.868, "energy_above_hull_meV_per_atom": 0, "cohesive_energy_eV_per_atom": 5.26, "band_gap_eV": 0.0, "states_at_fermi_level_per_eV_per_atom": 0.09, "unenhanced_sommerfeld_coefficient_mJ_per_K2_per_mol_of_atoms": 0.2, "density_g_per_cm3": 10.42, "volume_Å3_per_atom": 15.89, "magnetic_order": "none", "dimensions_of_bonding": 3, "is_polar": false, "nearest_neighbours_Å": {"Zr–Pd": 2.78, "Pd–Pd": 2.82, "Sc–Pd": 2.82}, "neighbours": {"Sc": "12 Pd (4 at 2.82 and 8 at 2.83 Å) [cuboctahedron]", "Zr1 and Zr2": "12 Pd at 2.78 to 2.86 Å [cuboctahedron]", "Pd1": "4 Sc at 2.82 Å and 8 Pd at 2.83 Å [cuboctahedron]", "Pd2, Pd3 and Pd5": "8 Pd at 2.82 to 2.83 Å and 4 Zr at 2.82 to 2.86 Å [cuboctahedron]", "Pd4": "2 Zr at 2.78 Å, 8 Pd (4 at 2.82 and 4 at 2.83 Å) and 2 Sc at 2.83 Å [cuboctahedron]"}, "shortest_distances_of_other_pairs_Å": {"Sc–Zr": 3.93, "Sc–Sc": 3.99, "Zr–Zr": 3.99}, "lowest_mixture_of_other_formulas": [{"formula": "ScZr2Pd9", "space_group": "P4/mmm", "share_of_atoms": 0.75, "formation_energy_eV_per_atom": -0.874, "structure_is_from": "Alexandria"}, {"formula": "ZrPd3", "space_group": "P6_3/mmc", "share_of_atoms": 0.25, "formation_energy_eV_per_atom": -0.847, "structure_is_from": "the Materials Project"}], "energy_above_that_mixture_meV_per_atom": -1}, "structure": {"cell": {"a": 3.99, "c": 15.966}, "sites": [["Sc", "1a", 0, 0, 0], ["Zr", "1b", 0, 0, 0.5], ["Zr", "2g", 0, 0, 0.2464], ["Pd", "1c", 0.5, 0.5, 0], ["Pd", "1d", 0.5, 0.5, 0.5], ["Pd", "2h", 0.5, 0.5, 0.2508], ["Pd", "4i", 0, 0.5, 0.1255], ["Pd", "4i", 0, 0.5, 0.3752]], "relaxed_in": "r²SCAN", "before_relaxation": {"source": "a calculated one from the Alexandria database", "space_group": "P4/mmm", "cell": {"a": 4.026, "c": 16.114}, "sites": [["Sc", "1a", 0, 0, 0], ["Zr", "1b", 0, 0, 0.5], ["Zr", "2g", 0, 0, 0.2464], ["Pd", "1c", 0.5, 0.5, 0], ["Pd", "1d", 0.5, 0.5, 0.5], ["Pd", "2h", 0.5, 0.5, 0.2507], ["Pd", "4i", 0, 0.5, 0.1253], ["Pd", "4i", 0, 0.5, 0.3751]]}}, "notes_on_the_results": {"notes": ["The relaxed crystal is itself among the listed phases, one from Alexandria.", "No lower state came from starting with parallel spins."]}, "run_times": {"relaxation_and_ground_state": ["The learned potential PET-MAD, first guess at the structure, which DFT may not use (16 atoms): 20 s on 4 vCPUs (AMD EPYC).", "r²SCAN single point, 2 runs (16 atoms): 19 s (32 k-points, spin-polarised) and 19 s (243 k-points, light settings) on 4 vCPUs (Intel Xeon).", "r²SCAN single point, 3 runs (16 atoms): from 8 s to 12 s (both of those: 243 k-points, spin-polarised, light settings) on 16 vCPUs, summing to 30 s.", "r²SCAN relaxation (16 atoms, 196 k-points, 4 steps): 14 s on 16 vCPUs (Intel Xeon).", "r²SCAN single point with band energies (16 atoms, 196 k-points, bands at 111 k-points): 11 s on 16 vCPUs (AMD EPYC).", "Together these used 19 vCPU-minutes."]}}